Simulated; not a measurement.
{"formula": "Ba4Au", "space_group": "I4_1/amd", "property": "magnetic moments under pressure", "method": {"name": "r²SCAN, from cells of slightly less and more volume with the shape and atoms relaxed, at 0 K", "program": "dft", "known_error": "In our tests of r²SCAN on three strongly magnetic metals, the net moment's fall with pressure was within 12% of the measured one in two of them, but three times too small in YFe₂, and in 29 crystals whose d ln m/d ln V was 1 or more, another meta-GGA found no magnetic order in half, and typically differed by a factor of two in the rest."}, "notes": ["The values leave out spin–orbit coupling.", "The remaining notes are on the crystal's structure and ground state.", "r²SCAN can give a metal moments that are too large, or that the real one lacks, and can choose the wrong order."], "caution": "Some of these results are doubtful; see the notes after them.", "structure": {"origin_choice": 2, "cell": {"a": 10.43, "c": 9.831}, "sites": [["Ba", "16h", 0, 0.048, 0.2054], ["Au", "4a", 0, 0.75, 0.125]], "relaxed_in": "r²SCAN", "starting_structure": "a calculated one, made by putting other elements into a structure from the Materials Project or the Crystallography Open Database and relaxing it with the learned potential PET-OMat"}, "values": {"log_moment_slope_with_log_volume": -0.91, "hydrostatic_bulk_modulus_GPa": 12.2}, "ground_state": {"method": "r²SCAN", "program": "dft", "energy_above_hull_meV_per_atom": 19, "magnetic_order": "ferromagnetic"}, "notes_on_the_results": {"notes": ["With 2% less and more volume (steps of 0.02 in ln V), and the shape and atoms relaxed, in the same magnetic order, the pressure changes by +0.25 and −0.24 GPa, which is a bulk modulus of 12.2 GPa. Each 1% of volume changes a by 0.26% and c by 0.48%.", "The integral of the spin density's size, which is 0.38 μB per atom, changes by +1.47% when squeezed and by −2.15% when stretched, so d ln m/d ln V is −0.91. The net moment changes by +0.019 and −0.013 μB per formula unit.", "Its elastic constants didn't settle whether the structure is mechanically stable, and these results are for it with its symmetry kept.", "The remaining notes are on the crystal's structure and ground state.", "Another structure of this formula, one from our own calculations in space group I4/mmm, lies 14 meV per atom below the crystal."]}, "run_times": {"this_property": ["r²SCAN relaxation in a fixed cell, 7 runs (10 atoms, 192 k-points, spin-polarised): from 55 s (2 steps) to 2.2 min (3 steps) on 16 vCPUs (AMD EPYC), summing to 11 min."]}}